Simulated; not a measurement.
{"material": "amorphous As₃₃Ga₁₂Se₃₁Te₂₄", "nominal_atomic_percent": {"As": 33.0, "Ga": 12.0, "Se": 31.0, "Te": 24.0}, "how_its_cells_were_made": "A learned potential (a NEP) cooled 6 melts of about 100 atoms (starting temperature 1200 K) at 0.7 K/ps, under 0.3 GPa, and another, PET-MAD, annealed them. VASP, in r²SCAN+rVV10 without spin, then relaxed each glass's atoms and volume at 0 K. The melts were cooled under a load, which was chosen to bring six trial glasses near their measured densities. So fast a quench leaves more disorder than a real glass has, and the composition may really crystallise or unmix.", "cell": "Number 4 of 6. One cell's values scatter about the glass's.", "atoms_in_the_cell": {"As": 34, "Ga": 12, "Se": 32, "Te": 25}, "structure": {"method": "A learned potential's quench, last relaxed in r²SCAN+rVV10 by our DFT code.", "cubic_cell_side_angstrom": 14.544, "positions_angstrom": {"As": [[14.21, 0.02, 12.11], [10.66, 11.08, 10.43], [7.41, 11.75, 12.47], [9.58, 12.85, 11.79], [13.82, 7.38, 3.02], [6.72, 10.9, 2.73], [9.33, 1.36, 2.94], [11.9, 2.53, 7.64], [9.39, 7.94, 2.95], [7.74, 9.27, 4.32], [14.37, 7.31, 10.91], [6.33, 13.25, 10.8], [10.74, 4.74, 7.49], [0.85, 12.65, 0.06], [11.02, 12.49, 6.82], [5.64, 14.24, 3.29], [3.7, 13.46, 6.08], [2.9, 11.84, 9.15], [8.63, 2.47, 10.0], [5.28, 7.33, 6.29], [3.59, 4.59, 7.78], [11.03, 9.9, 2.19], [2.95, 9.59, 12.13], [8.49, 13.85, 9.8], [14.51, 9.07, 7.83], [6.05, 7.52, 3.81], [5.03, 10.46, 9.32], [0.72, 12.32, 12.14], [1.57, 14.54, 5.38], [9.74, 1.37, 7.32], [3.16, 12.13, 11.61], [10.77, 6.49, 0.23], [2.69, 6.87, 7.19], [11.86, 7.35, 10.92]], "Ga": [[13.89, 2.71, 13.99], [6.56, 0.7, 12.29], [0.87, 1.07, 2.3], [2.18, 5.01, 12.92], [3.72, 10.86, 0.89], [12.09, 0.09, 0.83], [6.73, 4.31, 7.28], [5.23, 3.94, 11.3], [12.03, 9.32, 5.27], [1.6, 4.54, 1.67], [0.8, 4.11, 5.19], [12.49, 3.22, 2.86]], "Se": [[1.93, 13.67, 3.17], [6.2, 2.86, 9.19], [7.42, 12.81, 4.08], [3.99, 8.51, 10.15], [13.73, 4.46, 1.11], [13.08, 0.88, 2.97], [12.16, 9.38, 7.66], [10.92, 7.26, 4.66], [4.59, 1.94, 12.4], [2.05, 2.96, 3.42], [4.89, 4.31, 5.73], [5.03, 0.78, 5.35], [13.0, 12.48, 0.22], [3.25, 5.21, 10.81], [3.31, 4.01, 0.16], [1.09, 7.06, 13.77], [10.75, 11.31, 4.76], [7.83, 5.9, 3.48], [1.78, 6.37, 5.08], [0.16, 3.81, 11.97], [10.31, 14.41, 5.54], [14.16, 9.47, 4.09], [1.38, 10.35, 0.42], [9.88, 14.0, 1.5], [8.48, 2.14, 12.34], [0.03, 9.61, 10.19], [10.2, 3.44, 2.12], [13.0, 4.33, 4.89], [7.07, 6.64, 7.74], [11.78, 1.76, 13.7], [1.14, 1.2, 14.48], [11.52, 5.68, 12.68]], "Te": [[6.94, 5.8, 12.0], [8.63, 7.98, 14.24], [12.68, 8.38, 0.75], [3.96, 14.17, 8.59], [4.95, 9.25, 13.8], [0.0, 6.43, 8.4], [4.2, 10.51, 3.43], [9.45, 10.86, 0.54], [11.73, 2.28, 10.26], [12.29, 14.1, 9.98], [6.84, 1.9, 2.31], [0.19, 12.88, 8.76], [6.83, 13.51, 14.45], [1.74, 7.2, 1.75], [8.93, 3.53, 5.9], [1.53, 3.09, 7.45], [4.03, 13.4, 0.1], [5.49, 9.96, 6.79], [7.13, 5.65, 0.25], [9.42, 5.03, 9.78], [8.42, 12.02, 7.79], [1.21, 1.66, 10.85], [11.42, 9.5, 12.36], [8.59, 9.8, 9.4], [14.46, 12.58, 6.05]]}}, "density": {"method": "The volume that VASP's r²SCAN+rVV10 gave after the learned potential's quench.", "known_error": "It was about 4% under the measured density in 32 chalcogenide glasses and films.", "g_per_cm3": 4.91}, "thermal_conductivity": {"method": "Calculated by the harmonic theory of Allen and Feldman, in r²SCAN+rVV10 without spin, by our plane-wave PAW DFT code. That relaxed the cell's atoms again at its volume, to 0.003 eV/Å, and found its force constants by perturbation theory, at 420 eV and Γ. They were interpolated to 4×4×4 wavevectors. The long-ranged forces of the Born charges are left out in this cell, where the filled and empty levels at that k-point, which may be a defect's, lie within 0.5 eV, and the levels there are smeared by 0.05 eV. A mode's diffusivity sums its couplings to the others by the heat flux, and we gave that sum's delta function a Gaussian's standard deviation of 0.35 meV, which is four spacings of the lower half of the modes. The modes have Bose–Einstein statistics, and the structure is frozen at every temperature. Anharmonicity, the long free paths of sound waves, any electrons' heat and a film's interfaces are left out.", "known_error": "It usually reads low, and it failed its check on changes. For about 35 chalcogenide glasses and films at room temperature, it gave a median of about 0.75 of the measured value, and 0.6 to 1.15 for eight in ten. Most bulk selenides read about 0.7, as did Ge₂Sb₂Te₅, the best-measured film, while one laboratory's films and two Te-rich glasses mostly read high. It followed the changes among bulk Ge–Ga–Se glasses, but among like tellurides it did worse than assuming none. Other temperatures are unchecked, and many such glasses soften or crystallise below 600 K.", "at_300_k_w_per_m_k": 0.149, "along_x_y_and_z_at_300_k_w_per_m_k": [0.149, 0.133, 0.165], "by_temperature_w_per_m_k": {"100 K": 0.137, "150 K": 0.144, "200 K": 0.147, "250 K": 0.148, "300 K": 0.149, "400 K": 0.15, "500 K": 0.15, "600 K": 0.15}}, "run_times": ["r²SCAN+rVV10 relaxation, perturbation theory and Allen–Feldman sums in our DFT code (103 atoms): 3,725 s on 16 vCPUs (AMD EPYC)."]}